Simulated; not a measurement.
{"formula": "Sr2V3O9", "space_group": "Cc", "property": "dielectric response", "method": {"name": "r²SCAN+U (U = 1 eV on V) finite displacements for the vibrations and the Born charges, by forces and Berry phases, and HSE06 perturbation theory for the electronic permittivity, at 0 K, in its magnetic order and averaged over that order's domains", "program": "dft", "known_error": "In our tests of this method on magnetic insulators in which HSE06 gave a value, most of them with a U, the electronic permittivity was typically 5% from the measured one (12 crystals, whose mean errors reached 10%), and the static one typically 7% (15, many measured at room temperature, whose mean errors reached 21%)."}, "notes": ["Perturbation theory here doesn't take r²SCAN with spin, so the electronic permittivity is HSE06's, on the same structure.", "The indices and the reflectance, at normal incidence, hold well below the gap and above the vibrations, and the polarisability is by Clausius and Mossotti's relation. A single permittivity is a mean over directions, and the single index and the reflectance follow from the mean electronic permittivity. The principal indices are listed lowest first, and the birefringence is their spread.", "Tensors have x along a and y in the plane of a and b, and a Born tensor is that of the atom at its site's listed position, with a row for each direction of the field. An element's sites are numbered in the structure's order.", "The listed frequencies are harmonic, at Γ and transverse, with each degenerate set given once. Stability away from Γ wasn't calculated.", "The static permittivity is for a cell that keeps its shape, so it leaves out any part from a piezoelectric strain.", "The remaining notes are on the crystal's structure and ground state.", "r²SCAN+U can choose the wrong magnetic order, or give one to a crystal that really has none.", "A U can give moments to a compound with one d electron that really has none, as it does the metal SrVO₃, and VO₂, whose ions really pair."], "structure": {"cell": {"a": 7.555, "b": 16.254, "c": 6.96, "beta": 119.86}, "sites": [["Sr", "4a", 0, 0.0483, 0], ["Sr", "4a", 0.0033, 0.3745, 0.5007], ["V", "4a", 0.0016, 0.4211, 0.0008], ["V", "4a", 0.0024, 0.1602, 0.5028], ["V", "4a", 0.22, 0.2448, 0.2195], ["O", "4a", 0.0023, 0.2126, 0.0093], ["O", "4a", 0.1161, 0.0988, 0.7289], ["O", "4a", 0.1435, 0.3601, 0.2379], ["O", "4a", 0.1646, 0.4821, 0.9722], ["O", "4a", 0.1702, 0.2236, 0.4726], ["O", "4a", 0.3343, 0.2746, 0.0279], ["O", "4a", 0.3381, 0.0193, 0.5319], ["O", "4a", 0.3618, 0.1388, 0.2616], ["O", "4a", 0.3885, 0.4025, 0.7794]], "relaxed_in": "r²SCAN+U (U = 1 eV on V)", "starting_structure": "a calculated one from the Materials Project"}, "values": {"static_permittivity": 13.4, "electronic_permittivity": 3.86, "ionic_permittivity": 9.54, "refractive_index": 1.96, "principal_refractive_indices": [1.936, 1.978, 1.978], "birefringence": 0.043, "reflectance_below_the_gap": 0.106, "electronic_polarisability_Å3_per_formula_unit": 21.6, "static_permittivity_tensor": [[12.0, 0, 1.1], [0, 13.6, 0], [1.1, 0, 14.6]], "electronic_permittivity_tensor": [[3.91, 0, -0.02], [0, 3.91, 0], [-0.02, 0, 3.75]], "born_charges_e": [{"site": "Sr1", "mean": 2.9, "tensor": [[2.99, 0.14, 0.14], [0.01, 3.17, 0], [-0.27, 0.16, 2.54]]}, {"site": "Sr2", "mean": 2.62, "tensor": [[2.31, 0, -0.14], [0.01, 2.73, 0], [0.05, -0.02, 2.82]]}, {"site": "V1", "mean": 3.84, "tensor": [[3.49, 0.01, 0.32], [-0.02, 4.28, -0.05], [0.3, 0.01, 3.76]]}, {"site": "V2", "mean": 3.86, "tensor": [[4.3, -0.08, -0.15], [-0.06, 3.84, -0.01], [-0.97, -0.09, 3.44]]}, {"site": "V3", "mean": 4.86, "tensor": [[5.21, 0.23, -0.2], [0, 4.4, -0.71], [0.83, -0.6, 4.96]]}, {"site": "O1", "mean": -2.19, "tensor": [[-2.09, -0.31, -1.38], [-0.18, -1.46, -0.14], [-1.33, -0.28, -3.01]]}, {"site": "O2", "mean": -1.86, "tensor": [[-1.22, 0.08, -0.2], [-0.06, -1.85, 1.2], [-0.01, 1.01, -2.52]]}, {"site": "O3", "mean": -2.17, "tensor": [[-1.27, 0.69, -0.25], [0.6, -2.91, 1.07], [-0.3, 1.07, -2.35]]}, {"site": "O4", "mean": -1.81, "tensor": [[-2.31, -1.01, 0.19], [-1.19, -2.12, 0.15], [-0.01, 0.02, -1.01]]}, {"site": "O5", "mean": -2.11, "tensor": [[-3.14, -1.36, 1.02], [-1.08, -1.66, 0.48], [1.09, 0.61, -1.53]]}, {"site": "O6", "mean": -2.13, "tensor": [[-3.35, -1.49, 0.95], [-1.27, -1.8, 0.49], [1.01, 0.58, -1.25]]}, {"site": "O7", "mean": -1.77, "tensor": [[-2.27, -0.96, 0.21], [-1.17, -2.04, 0.15], [0.08, 0.06, -0.99]]}, {"site": "O8", "mean": -2.18, "tensor": [[-1.38, 0.79, -0.35], [0.67, -2.69, 1.22], [-0.4, 1.24, -2.48]]}, {"site": "O9", "mean": -1.85, "tensor": [[-1.27, 0.07, -0.14], [-0.03, -1.9, 1.2], [-0.08, 0.99, -2.39]]}], "infrared_active_frequencies_cm-1": [36, 68, 70, 77, 85, 98, 104, 109, 113, 122, 124, 127, 127, 140, 141, 144, 147, 151, 170, 171, 173, 177, 181, 191, 199, 200, 203, 211, 215, 224, 226, 239, 250, 258, 262, 266, 271, 279, 298, 298, 304, 320, 320, 330, 344, 350, 354, 358, 370, 372, 380, 386, 389, 393, 398, 407, 414, 424, 427, 458, 463, 473, 485, 724, 743, 768, 771, 788, 801, 808, 837, 837, 848, 871, 880, 881, 906, 907, 921, 935, 974], "permittivity_that_each_adds": [0.0, 0.02, 0.0, 1.89, 0.02, 0.0, 0.07, 0.23, 0.04, 0.08, 0.01, 0.23, 0.02, 0.77, 1.76, 0.16, 0.19, 0.0, 0.0, 0.43, 0.0, 0.08, 0.0, 0.01, 0.01, 0.01, 0.01, 0.01, 0.01, 0.03, 0.0, 0.02, 0.01, 0.0, 0.05, 0.0, 0.16, 0.3, 0.03, 0.01, 0.07, 0.01, 0.18, 0.0, 0.29, 0.02, 0.31, 0.01, 0.14, 0.02, 0.01, 0.06, 0.09, 0.01, 0.0, 0.0, 0.0, 0.0, 0.0, 0.11, 0.12, 0.0, 0.02, 0.3, 0.06, 0.26, 0.37, 0.0, 0.03, 0.04, 0.03, 0.12, 0.0, 0.0, 0.02, 0.0, 0.0, 0.09, 0.02, 0.0, 0.0], "other_optical_frequencies_cm-1": [], "highest_polar_longitudinal_frequency_cm-1": 978}, "ground_state": {"method": "r²SCAN+U", "program": "dft", "energy_above_hull_meV_per_atom": 0, "magnetic_order": "antiferromagnetic"}, "notes_on_the_results": {"notes": ["Of the 9.54 that the ions add to the mean permittivity, 1.89 comes from the vibration at 77 cm⁻¹ (kinetic energy 48% Sr, 34% O and 19% V), 1.76 from that at 141 cm⁻¹ (58% Sr, 27% O and 14% V) and 0.77 from that at 140 cm⁻¹ (42% Sr, 34% O and 24% V). The polar vibrations' mean frequency, weighted by what each adds and taken over inverse squares, is 131 cm⁻¹.", "The lowest optical vibration's kinetic energy is 66% Sr and 26% O, and the highest one's 80% O and 20% V.", "For comparison, the crystal was relaxed again and calculated wholly in PBEsol, with a U of 2.4 eV on V. Its volume there is 1.3% smaller. Its gap on the k-mesh is then 1.50 eV. That gives a mean electronic permittivity of 4.51 and a static one of 14.8, with the lowest vibration at 33 cm⁻¹. That relaxation, and any run in PBEsol with phonons or Berry phases, count in this record's times, but not in its values."]}, "run_times": {"this_property": ["r²SCAN+U finite-difference Γ-point phonons with their ground state (56 atoms, 24 k-points, spin-polarised): 82 min on 16 vCPUs (AMD EPYC).", "r²SCAN+U single point with Berry-phase polarisation, 68 runs (56 atoms, 48 k-points, spin-polarised): 6 to 8 s each on one H100 GPU, summing to 8.9 min.", "r²SCAN+U single point with Berry-phase polarisation, 101 runs (56 atoms, 48 k-points, spin-polarised): 75 s to 11 min each on 16 vCPUs, summing to 3.9 h.", "HSE06 single point (56 atoms, 8 k-points, spin-polarised): 44 min on 16 vCPUs (AMD EPYC).", "HSE06 DFPT permittivity and Born charges with their ground state (56 atoms, 8 k-points, further k-points of its own for the field's response, spin-polarised): 21 min on 32 vCPUs (AMD EPYC).", "PBEsol+U single point, 3 runs (56 atoms, spin-polarised): from 56 s (18 k-points) to 4.0 min (60 k-points) on 4 vCPUs, summing to 5.9 min.", "PBEsol+U search for the lowest filling of the orbitals (56 atoms, 4 k-points, spin-polarised, light settings): 71 s on 4 vCPUs (AMD EPYC 9R45).", "PBEsol+U relaxation (56 atoms, 18 k-points, spin-polarised, 6 steps): 44 s on 16 vCPUs (AMD EPYC).", "PBEsol+U single point with band energies (56 atoms, 60 k-points, bands at 68 k-points, spin-polarised): 3.8 min on 16 vCPUs (AMD EPYC).", "PBEsol+U single point with band energies (56 atoms, 60 k-points, bands at 29 k-points, spin-polarised): 8 s on one H100 GPU.", "PBEsol+U DFPT Γ-point phonons, permittivity and Born charges with their ground state (56 atoms, 24 k-points, further k-points of its own for the field's response, spin-polarised): 47 min on 16 vCPUs (AMD EPYC 9R45).", "Together these used 121 vCPU-hours and 9.0 min of an H100."]}}